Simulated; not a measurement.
{"material": "amorphous Y₀.₈Ta₀.₂O₁.₇ on GaN", "family": "amorphous insulators on GaN and silicon carbide", "design": {"channel": "GaN", "host": "Y", "guest": "Ta", "share": 0.2, "nitrogen": 0}, "what": "one periodic stack of amorphous Y₀.₈Ta₀.₂O₁.₇ and GaN(0001), with two interfaces", "formula": "Ga120Ta8Y32H18N120O77", "method": "Quenched from the melt with the learned potential PET-MAD, and partly relaxed in r²SCAN with the channel's inner planes held. The barriers use this stack's line-up, HSE06 edges for the channel, and dielectric-dependent PBE0 edges for the vibrating glass. The channel is two mirrored halves, whose backs are capped with hydrogen and face each other across a gap.", "check_against_measurements": {"summary": "Barriers for holes were compared with 18 photoemission values from three groups, mostly of simple oxides on GaN. A change of insulator within one group's values was 0.63 eV off, against 1.03 eV for predicting no change, but among the metal oxides alone it was hardly better than predicting no change. Barriers for electrons failed the same check (1.6 eV off, no better than no change), and oxynitrides, the interface's own dipole and the other properties are unchecked.", "properties": {"barrier for holes": {"bar": "missed, with an error in a change of 0.63 eV, where 0.5 was allowed and predicting no change gives 1.03", "least_change_taken_as_resolved": "0.65 eV"}}, "failed": {"barrier for electrons": "an error in a change of 1.63 eV, against a bar of 0.50 and 1.60 for predicting no change"}}, "known_limit": "Against 12 measured cases on GaN and SiC, ten of this method's conduction edges were within about 0.8 eV, as often high as low. MgO's was about 3 eV too low, and that of an oxide of Al and Ti 1.5 eV too high. So a change in the barrier for electrons between insulators was no better than predicting none.", "caveats": ["By our own rule, a cell is partly crystallised if its cations' strongest Bragg peak is over half a perfect crystal's. Glassy ones have 0.15 to 0.4 of it, and some lie between.", "The hybrid's gaps of these glasses can miss those of real films by about 2 eV either way. Silica's is 9.9 eV against a measured 8.9 (Afanas'ev and Stesmans, 2000), and MgO's barriers on GaN are 2.3 eV for holes and 0.1 for electrons, against a measured 1.2 and 2.8 (Supardan and colleagues, 2019)."], "quench_ps": 13.8, "partly_crystallised": false, "strongest_bragg_peak_of_the_cations": 0.361, "barriers_ev": {"electrons": 0.877, "holes": 1.807}, "r2scan_gap_at_one_k_point_ev": 2.245, "largest_force_left_ev_angstrom": 0.173, "structure_from_learned_potential": {"lattice_angstrom": [[9.567, 5.524, 0.0], [-9.567, 5.524, 0.0], [0.0, 0.0, 48.08]], "sites_fractional": [["Ga", 0.9918, 0.4966, 0.5861], ["Ga", 0.1629, 0.8333, 0.585], ["Ga", 0.0035, 0.0005, 0.5816], ["Ga", 0.1668, 0.3354, 0.5768], ["Ga", 0.3291, 0.671, 0.5848], ["Ga", 0.3354, 0.1667, 0.5852], ["Ga", 0.4983, 0.4986, 0.5848], ["Ga", 0.6532, 0.8242, 0.5816], ["Ga", 0.5061, 0.0047, 0.5852], ["Ga", 0.6673, 0.3367, 0.5825], ["Ga", 0.8283, 0.6708, 0.5827], ["Ga", 0.833, 0.1541, 0.5857], ["N", 0.1591, 0.6637, 0.5714], ["N", 0.3334, 1.0, 0.5716], ["N", 0.1707, 0.1696, 0.5698], ["N", 0.3327, 0.5042, 0.5706], ["N", 0.4933, 0.835, 0.5693], ["N", 0.4962, 0.3315, 0.5703], ["N", 0.6591, 0.6611, 0.5689], ["N", 0.8306, 0.9911, 0.57], ["N", 0.6733, 0.1691, 0.5708], ["N", 0.8321, 0.5042, 0.5698], ["N", 0.0012, 0.8344, 0.5693], ["N", 0.9957, 0.3293, 0.5715], ["Ga", 0.1654, 0.6663, 0.5306], ["Ga", 0.3336, 0.9996, 0.5306], ["Ga", 0.168, 0.1658, 0.5287], ["Ga", 0.3358, 0.503, 0.5293], ["Ga", 0.4987, 0.834, 0.5294], ["Ga", 0.4993, 0.3331, 0.5299], ["Ga", 0.666, 0.6657, 0.5291], ["Ga", 0.8326, 0.9989, 0.5296], ["Ga", 0.6672, 0.1664, 0.5302], ["Ga", 0.8334, 0.5008, 0.5297], ["Ga", 0.0005, 0.8327, 0.5293], ["Ga", 0.997, 0.333, 0.5296], ["N", 0.0, 0.5, 0.5162], ["N", 0.1667, 0.8333, 0.5162], ["N", 0.0, 0.0, 0.5162], ["N", 0.1667, 0.3333, 0.5162], ["N", 0.3333, 0.6667, 0.5162], ["N", 0.3333, 0.1667, 0.5162], ["N", 0.5, 0.5, 0.5162], ["N", 0.6667, 0.8333, 0.5162], ["N", 0.5, 0.0, 0.5162], ["N", 0.6667, 0.3333, 0.5162], ["N", 0.8333, 0.6667, 0.5162], ["N", 0.8333, 0.1667, 0.5162], ["Ga", 0.0, 0.5, 0.4755], ["Ga", 0.1667, 0.8333, 0.4755], ["Ga", 0.0, 0.0, 0.4755], ["Ga", 0.1667, 0.3333, 0.4755], ["Ga", 0.3333, 0.6667, 0.4755], ["Ga", 0.3333, 0.1667, 0.4755], ["Ga", 0.5, 0.5, 0.4755], ["Ga", 0.6667, 0.8333, 0.4755], ["Ga", 0.5, 0.0, 0.4755], ["Ga", 0.6667, 0.3333, 0.4755], ["Ga", 0.8333, 0.6667, 0.4755], ["Ga", 0.8333, 0.1667, 0.4755], ["N", 0.1667, 0.6667, 0.4622], ["N", 0.3333, 1.0, 0.4622], ["N", 0.1667, 0.1667, 0.4622], ["N", 0.3333, 0.5, 0.4622], ["N", 0.5, 0.8333, 0.4622], ["N", 0.5, 0.3333, 0.4622], ["N", 0.6667, 0.6667, 0.4622], ["N", 0.8333, 1.0, 0.4622], ["N", 0.6667, 0.1667, 0.4622], ["N", 0.8333, 0.5, 0.4622], ["N", 0.0, 0.8333, 0.4622], ["N", 1.0, 0.3333, 0.4622], ["Ga", 0.1667, 0.6667, 0.4215], ["Ga", 0.3333, 1.0, 0.4215], ["Ga", 0.1667, 0.1667, 0.4215], ["Ga", 0.3333, 0.5, 0.4215], ["Ga", 0.5, 0.8333, 0.4215], ["Ga", 0.5, 0.3333, 0.4215], ["Ga", 0.6667, 0.6667, 0.4215], ["Ga", 0.8333, 1.0, 0.4215], ["Ga", 0.6667, 0.1667, 0.4215], ["Ga", 0.8333, 0.5, 0.4215], ["Ga", 0.0, 0.8333, 0.4215], ["Ga", 1.0, 0.3333, 0.4215], ["N", 0.0, 0.5, 0.4082], ["N", 0.1667, 0.8333, 0.4082], ["N", 0.0, 0.0, 0.4082], ["N", 0.1667, 0.3333, 0.4082], ["N", 0.3333, 0.6667, 0.4082], ["N", 0.3333, 0.1667, 0.4082], ["N", 0.5, 0.5, 0.4082], ["N", 0.6667, 0.8333, 0.4082], ["N", 0.5, 0.0, 0.4082], ["N", 0.6667, 0.3333, 0.4082], ["N", 0.8333, 0.6667, 0.4082], ["N", 0.8333, 0.1667, 0.4082], ["Ga", 0.0, 0.5, 0.3675], ["Ga", 0.1667, 0.8333, 0.3675], ["Ga", 0.0, 0.0, 0.3675], ["Ga", 0.1667, 0.3333, 0.3675], ["Ga", 0.3333, 0.6667, 0.3675], ["Ga", 0.3333, 0.1667, 0.3675], ["Ga", 0.5, 0.5, 0.3675], ["Ga", 0.6667, 0.8333, 0.3675], ["Ga", 0.5, 0.0, 0.3675], ["Ga", 0.6667, 0.3333, 0.3675], ["Ga", 0.8333, 0.6667, 0.3675], ["Ga", 0.8333, 0.1667, 0.3675], ["N", 0.1667, 0.6667, 0.3542], ["N", 0.3333, 1.0, 0.3542], ["N", 0.1667, 0.1667, 0.3542], ["N", 0.3333, 0.5, 0.3542], ["N", 0.5, 0.8333, 0.3542], ["N", 0.5, 0.3333, 0.3542], ["N", 0.6667, 0.6667, 0.3542], ["N", 0.8333, 1.0, 0.3542], ["N", 0.6667, 0.1667, 0.3542], ["N", 0.8333, 0.5, 0.3542], ["N", 0.0, 0.8333, 0.3542], ["N", 1.0, 0.3333, 0.3542], ["H", 0.3333, 1.0, 0.333], ["H", 0.1667, 0.1667, 0.333], ["H", 0.3333, 0.5, 0.333], ["H", 0.5, 0.8333, 0.333], ["H", 0.6667, 0.6667, 0.333], ["H", 0.6667, 0.1667, 0.333], ["H", 0.8333, 0.5, 0.333], ["H", 0.0, 0.8333, 0.333], ["H", 1.0, 0.3333, 0.333], ["Ga", 0.0049, 0.5036, 0.0071], ["Ga", 0.1696, 0.8399, 0.9988], ["Ga", 0.0037, 0.9996, 0.0002], ["Ga", 0.1722, 0.3341, 0.9996], ["Ga", 0.3344, 0.6735, 0.9991], ["Ga", 0.3408, 0.1729, 0.998], ["Ga", 0.502, 0.5058, 0.9998], ["Ga", 0.6729, 0.8367, 0.9981], ["Ga", 0.5063, 0.0041, 0.9981], ["Ga", 0.6713, 0.3364, 0.0003], ["Ga", 0.8398, 0.6711, 0.0007], ["Ga", 0.8418, 0.1679, 0.9986], ["N", 0.169, 0.6726, 0.014], ["N", 0.3411, 0.0061, 0.0129], ["N", 0.1715, 0.1677, 0.0129], ["N", 0.3345, 0.5045, 0.0132], ["N", 0.5057, 0.8367, 0.012], ["N", 0.5055, 0.3398, 0.0132], ["N", 0.6706, 0.6697, 0.013], ["N", 0.8367, 0.0019, 0.0133], ["N", 0.6748, 0.1702, 0.0127], ["N", 0.8374, 0.5035, 0.014], ["N", 0.0036, 0.8356, 0.0144], ["N", 0.0053, 0.3357, 0.0134], ["Ga", 0.1691, 0.6698, 0.0546], ["Ga", 0.3349, 0.0015, 0.0531], ["Ga", 0.1678, 0.1663, 0.0534], ["Ga", 0.3335, 0.5007, 0.0535], ["Ga", 0.5015, 0.8344, 0.053], ["Ga", 0.4999, 0.3338, 0.0535], ["Ga", 0.6668, 0.6673, 0.0535], ["Ga", 0.8334, 0.9997, 0.0536], ["Ga", 0.6674, 0.1664, 0.0532], ["Ga", 0.8321, 0.5004, 0.0548], ["Ga", 0.0011, 0.834, 0.0541], ["Ga", 0.0004, 0.3315, 0.0545], ["N", 0.0, 0.5, 0.0673], ["N", 0.1667, 0.8333, 0.0673], ["N", 0.0, 0.0, 0.0673], ["N", 0.1667, 0.3333, 0.0673], ["N", 0.3333, 0.6667, 0.0673], ["N", 0.3333, 0.1667, 0.0673], ["N", 0.5, 0.5, 0.0673], ["N", 0.6667, 0.8333, 0.0673], ["N", 0.5, 0.0, 0.0673], ["N", 0.6667, 0.3333, 0.0673], ["N", 0.8333, 0.6667, 0.0673], ["N", 0.8333, 0.1667, 0.0673], ["Ga", 0.0, 0.5, 0.108], ["Ga", 0.1667, 0.8333, 0.108], ["Ga", 0.0, 0.0, 0.108], ["Ga", 0.1667, 0.3333, 0.108], ["Ga", 0.3333, 0.6667, 0.108], ["Ga", 0.3333, 0.1667, 0.108], ["Ga", 0.5, 0.5, 0.108], ["Ga", 0.6667, 0.8333, 0.108], ["Ga", 0.5, 0.0, 0.108], ["Ga", 0.6667, 0.3333, 0.108], ["Ga", 0.8333, 0.6667, 0.108], ["Ga", 0.8333, 0.1667, 0.108], ["N", 0.1667, 0.6667, 0.1213], ["N", 0.3333, 1.0, 0.1213], ["N", 0.1667, 0.1667, 0.1213], ["N", 0.3333, 0.5, 0.1213], ["N", 0.5, 0.8333, 0.1213], ["N", 0.5, 0.3333, 0.1213], ["N", 0.6667, 0.6667, 0.1213], ["N", 0.8333, 1.0, 0.1213], ["N", 0.6667, 0.1667, 0.1213], ["N", 0.8333, 0.5, 0.1213], ["N", 0.0, 0.8333, 0.1213], ["N", 1.0, 0.3333, 0.1213], ["Ga", 0.1667, 0.6667, 0.1621], ["Ga", 0.3333, 1.0, 0.1621], ["Ga", 0.1667, 0.1667, 0.1621], ["Ga", 0.3333, 0.5, 0.1621], ["Ga", 0.5, 0.8333, 0.1621], ["Ga", 0.5, 0.3333, 0.1621], ["Ga", 0.6667, 0.6667, 0.1621], ["Ga", 0.8333, 1.0, 0.1621], ["Ga", 0.6667, 0.1667, 0.1621], ["Ga", 0.8333, 0.5, 0.1621], ["Ga", 0.0, 0.8333, 0.1621], ["Ga", 1.0, 0.3333, 0.1621], ["N", 0.0, 0.5, 0.1754], ["N", 0.1667, 0.8333, 0.1754], ["N", 0.0, 0.0, 0.1754], ["N", 0.1667, 0.3333, 0.1754], ["N", 0.3333, 0.6667, 0.1754], ["N", 0.3333, 0.1667, 0.1754], ["N", 0.5, 0.5, 0.1754], ["N", 0.6667, 0.8333, 0.1754], ["N", 0.5, 0.0, 0.1754], ["N", 0.6667, 0.3333, 0.1754], ["N", 0.8333, 0.6667, 0.1754], ["N", 0.8333, 0.1667, 0.1754], ["Ga", 0.0, 0.5, 0.2161], ["Ga", 0.1667, 0.8333, 0.2161], ["Ga", 0.0, 0.0, 0.2161], ["Ga", 0.1667, 0.3333, 0.2161], ["Ga", 0.3333, 0.6667, 0.2161], ["Ga", 0.3333, 0.1667, 0.2161], ["Ga", 0.5, 0.5, 0.2161], ["Ga", 0.6667, 0.8333, 0.2161], ["Ga", 0.5, 0.0, 0.2161], ["Ga", 0.6667, 0.3333, 0.2161], ["Ga", 0.8333, 0.6667, 0.2161], ["Ga", 0.8333, 0.1667, 0.2161], ["N", 0.1667, 0.6667, 0.2294], ["N", 0.3333, 1.0, 0.2294], ["N", 0.1667, 0.1667, 0.2294], ["N", 0.3333, 0.5, 0.2294], ["N", 0.5, 0.8333, 0.2294], ["N", 0.5, 0.3333, 0.2294], ["N", 0.6667, 0.6667, 0.2294], ["N", 0.8333, 1.0, 0.2294], ["N", 0.6667, 0.1667, 0.2294], ["N", 0.8333, 0.5, 0.2294], ["N", 0.0, 0.8333, 0.2294], ["N", 1.0, 0.3333, 0.2294], ["H", 0.3333, 1.0, 0.2506], ["H", 0.1667, 0.1667, 0.2506], ["H", 0.3333, 0.5, 0.2506], ["H", 0.5, 0.8333, 0.2506], ["H", 0.6667, 0.6667, 0.2506], ["H", 0.6667, 0.1667, 0.2506], ["H", 0.8333, 0.5, 0.2506], ["H", 0.0, 0.8333, 0.2506], ["H", 1.0, 0.3333, 0.2506], ["O", 0.5722, 0.8749, 0.8775], ["O", 0.8569, 0.2731, 0.7949], ["O", 0.3706, 0.7478, 0.6804], ["Y", 0.2246, 0.6755, 0.7137], ["Ta", 0.2313, 0.7015, 0.8006], ["Y", 0.031, 0.1559, 0.9342], ["O", 0.7651, 0.9114, 0.762], ["O", 0.9169, 0.1864, 0.7423], ["Y", 0.6922, 0.1045, 0.763], ["O", 0.1559, 0.8421, 0.6241], ["O", 0.6204, 0.1388, 0.8518], ["O", 0.4344, 0.4985, 0.8438], ["Y", 0.009, 0.2186, 0.6976], ["Ta", 0.9994, 0.2282, 0.8232], ["O", 0.3313, 0.767, 0.8338], ["O", 0.6466, 0.4167, 0.8387], ["O", 0.6575, 0.3381, 0.6201], ["Y", 0.4497, 0.0179, 0.8192], ["O", 0.2953, 0.6479, 0.7689], ["O", 0.7154, 0.6789, 0.914], ["O", 0.489, 0.4212, 0.8934], ["O", 0.368, 0.598, 0.8956], ["O", 0.9606, 0.0836, 0.7967], ["O", 0.0286, 0.9019, 0.7619], ["Y", 0.1411, 0.0004, 0.88], ["O", 0.6734, 0.7739, 0.6731], ["O", 0.8212, 0.1481, 0.9006], ["Ta", 0.8365, 0.8113, 0.9406], ["Ta", 0.9642, 0.0347, 0.753], ["Y", 0.5164, 0.3427, 0.6497], ["O", 0.475, 0.4822, 0.6224], ["O", 0.9896, 0.8737, 0.6644], ["O", 0.6936, 0.2761, 0.7349], ["Y", 0.318, 0.5197, 0.9407], ["O", 0.1067, 0.3656, 0.9069], ["O", 0.1721, 0.3269, 0.9615], ["Y", 0.7091, 0.1966, 0.9386], ["Y", 0.3467, 0.8674, 0.6455], ["Y", 0.9472, 0.6426, 0.6453], ["O", 0.1607, 0.1769, 0.6726], ["O", 0.6929, 0.3537, 0.9625], ["O", 0.9886, 0.9858, 0.9622], ["Y", 0.3411, 0.0081, 0.9387], ["Y", 0.5327, 0.7515, 0.7561], ["Ta", 0.163, 0.0402, 0.6489], ["O", 0.2666, 0.9864, 0.6745], ["O", 0.5362, 0.1917, 0.9122], ["O", 0.8832, 0.2931, 0.6813], ["O", 0.0912, 0.5795, 0.8755], ["O", 0.056, 0.6588, 0.6885], ["O", 0.3233, 0.1605, 0.6249], ["O", 0.1799, 0.8615, 0.9623], ["O", 0.8547, 0.6604, 0.7256], ["Y", 0.7384, 0.2247, 0.6433], ["Y", 0.8159, 0.8911, 0.6392], ["O", 0.5256, 0.0245, 0.96], ["O", 0.7511, 0.5059, 0.674], ["Y", 0.3095, 0.7508, 0.8805], ["O", 0.8326, 0.7113, 0.6197], ["O", 0.2251, 0.1833, 0.9024], ["O", 0.4585, 0.3812, 0.793], ["O", 0.3253, 0.6829, 0.6226], ["Y", 0.5876, 0.6552, 0.88], ["Y", 0.3425, 0.3726, 0.718], ["O", 0.5179, 0.5611, 0.7351], ["Y", 0.511, 0.254, 0.8715], ["Y", 0.6724, 0.6228, 0.699], ["Y", 0.4706, 0.0735, 0.7092], ["Y", 0.4705, 0.6463, 0.649], ["O", 0.5853, 0.6702, 0.7925], ["O", 0.2515, 0.8709, 0.7909], ["O", 0.4065, 0.2162, 0.7308], ["O", 0.497, 0.1409, 0.781], ["Y", 0.8547, 0.4443, 0.7062], ["Y", 0.2675, 0.0515, 0.762], ["O", 0.7069, 0.7064, 0.84], ["O", 0.5391, 0.9429, 0.7352], ["O", 0.3366, 0.0886, 0.8482], ["O", 0.7566, 0.5149, 0.7875], ["Y", 0.2775, 0.3705, 0.8776], ["O", 0.0345, 0.0255, 0.6197], ["O", 0.7035, 0.8371, 0.9597], ["O", 0.6201, 0.7944, 0.6187], ["O", 0.2562, 0.9001, 0.8963], ["O", 0.1108, 0.2095, 0.8496], ["O", 0.2448, 0.8972, 0.7292], ["O", 0.4625, 0.4649, 0.6805], ["O", 0.8313, 0.1137, 0.6233], ["Y", 0.0521, 0.8521, 0.7057], ["O", 0.1699, 0.4225, 0.7183], ["O", 0.5683, 0.1893, 0.6731], ["O", 0.4895, 0.512, 0.9614], ["O", 0.9592, 0.9993, 0.7145], ["O", 0.5249, 0.0214, 0.623], ["Ta", 0.7118, 0.0562, 0.8699], ["O", 0.8568, 0.6845, 0.9625], ["Y", 0.5798, 0.3508, 0.7617], ["Y", 0.7381, 0.8761, 0.81], ["Ta", 0.9765, 0.3997, 0.8881], ["O", 0.9142, 0.3139, 0.8512], ["O", 0.589, 0.9441, 0.7988], ["Y", 0.8291, 0.4182, 0.8204], ["O", 0.3083, 0.6709, 0.962], ["O", 0.8246, 0.0394, 0.8437], ["O", 0.1319, 0.3907, 0.806], ["O", 0.9537, 0.4767, 0.6232], ["O", 0.8697, 0.1775, 0.9607], ["O", 0.0153, 0.5406, 0.7439], ["O", 0.1598, 0.1858, 0.7526], ["Ta", 0.5696, 0.5236, 0.818], ["Y", 0.5446, 0.3807, 0.9377], ["O", 0.0374, 0.5977, 0.804], ["Y", 0.9412, 0.6668, 0.7659], ["Y", 0.0637, 0.3893, 0.7622], ["O", 0.3718, 0.1981, 0.9602], ["O", 0.9552, 0.939, 0.9095], ["O", 0.8387, 0.3986, 0.9082]]}, "structure_after_r2scan": {"lattice_angstrom": [[9.567, 5.524, 0.0], [-9.567, 5.524, 0.0], [0.0, 0.0, 48.08]], "sites_fractional": [["Ga", 0.9934, 0.4979, 0.5858], ["Ga", 0.1595, 0.8312, 0.5848], ["Ga", 0.0008, 0.9989, 0.582], ["Ga", 0.1654, 0.3341, 0.5771], ["Ga", 0.3274, 0.6688, 0.5841], ["Ga", 0.3323, 0.1644, 0.5853], ["Ga", 0.4967, 0.4971, 0.5842], ["Ga", 0.6511, 0.8223, 0.5817], ["Ga", 0.5016, 0.0009, 0.585], ["Ga", 0.667, 0.335, 0.583], ["Ga", 0.8263, 0.6688, 0.5825], ["Ga", 0.8314, 0.1524, 0.5862], ["N", 0.1592, 0.6643, 0.5708], ["N", 0.3307, 0.9983, 0.5717], ["N", 0.1684, 0.1677, 0.5701], ["N", 0.3312, 0.5024, 0.5703], ["N", 0.492, 0.8335, 0.5692], ["N", 0.4953, 0.3291, 0.5706], ["N", 0.6577, 0.66, 0.5687], ["N", 0.8287, 0.9899, 0.5702], ["N", 0.6707, 0.1663, 0.5713], ["N", 0.8308, 0.5024, 0.57], ["N", 0.9986, 0.8332, 0.5694], ["N", 0.994, 0.3277, 0.5717], ["Ga", 0.1654, 0.6667, 0.5303], ["Ga", 0.3332, 0.9994, 0.5306], ["Ga", 0.1677, 0.1656, 0.5289], ["Ga", 0.3353, 0.5026, 0.5292], ["Ga", 0.4987, 0.8339, 0.5294], ["Ga", 0.4994, 0.3327, 0.53], ["Ga", 0.6659, 0.6657, 0.529], ["Ga", 0.8324, 0.9988, 0.5297], ["Ga", 0.667, 0.1662, 0.5304], ["Ga", 0.8331, 0.5007, 0.5298], ["Ga", 0.0002, 0.8327, 0.5294], ["Ga", 0.9968, 0.3328, 0.5298], ["N", 0.0, 0.5, 0.5162], ["N", 0.1667, 0.8333, 0.5162], ["N", 0.0, 0.0, 0.5162], ["N", 0.1667, 0.3333, 0.5162], ["N", 0.3333, 0.6667, 0.5162], ["N", 0.3333, 0.1667, 0.5162], ["N", 0.5, 0.5, 0.5162], ["N", 0.6667, 0.8333, 0.5162], ["N", 0.5, 0.0, 0.5162], ["N", 0.6667, 0.3333, 0.5162], ["N", 0.8333, 0.6667, 0.5162], ["N", 0.8333, 0.1667, 0.5162], ["Ga", 0.0, 0.5, 0.4755], ["Ga", 0.1667, 0.8333, 0.4755], ["Ga", 0.0, 0.0, 0.4755], ["Ga", 0.1667, 0.3333, 0.4755], ["Ga", 0.3333, 0.6667, 0.4755], ["Ga", 0.3333, 0.1667, 0.4755], ["Ga", 0.5, 0.5, 0.4755], ["Ga", 0.6667, 0.8333, 0.4755], ["Ga", 0.5, 0.0, 0.4755], ["Ga", 0.6667, 0.3333, 0.4755], ["Ga", 0.8333, 0.6667, 0.4755], ["Ga", 0.8333, 0.1667, 0.4755], ["N", 0.1667, 0.6667, 0.4622], ["N", 0.3333, 1.0, 0.4622], ["N", 0.1667, 0.1667, 0.4622], ["N", 0.3333, 0.5, 0.4622], ["N", 0.5, 0.8333, 0.4622], ["N", 0.5, 0.3333, 0.4622], ["N", 0.6667, 0.6667, 0.4622], ["N", 0.8333, 1.0, 0.4622], ["N", 0.6667, 0.1667, 0.4622], ["N", 0.8333, 0.5, 0.4622], ["N", 0.0, 0.8333, 0.4622], ["N", 1.0, 0.3333, 0.4622], ["Ga", 0.1667, 0.6667, 0.4215], ["Ga", 0.3333, 1.0, 0.4215], ["Ga", 0.1667, 0.1667, 0.4215], ["Ga", 0.3333, 0.5, 0.4215], ["Ga", 0.5, 0.8333, 0.4215], ["Ga", 0.5, 0.3333, 0.4215], ["Ga", 0.6667, 0.6667, 0.4215], ["Ga", 0.8333, 1.0, 0.4215], ["Ga", 0.6667, 0.1667, 0.4215], ["Ga", 0.8333, 0.5, 0.4215], ["Ga", 0.0, 0.8333, 0.4215], ["Ga", 1.0, 0.3333, 0.4215], ["N", 0.0, 0.5, 0.4082], ["N", 0.1667, 0.8333, 0.4082], ["N", 0.0, 0.0, 0.4082], ["N", 0.1667, 0.3333, 0.4082], ["N", 0.3333, 0.6667, 0.4082], ["N", 0.3333, 0.1667, 0.4082], ["N", 0.5, 0.5, 0.4082], ["N", 0.6667, 0.8333, 0.4082], ["N", 0.5, 0.0, 0.4082], ["N", 0.6667, 0.3333, 0.4082], ["N", 0.8333, 0.6667, 0.4082], ["N", 0.8333, 0.1667, 0.4082], ["Ga", 0.0, 0.5, 0.3675], ["Ga", 0.1667, 0.8333, 0.3675], ["Ga", 0.0, 0.0, 0.3675], ["Ga", 0.1667, 0.3333, 0.3675], ["Ga", 0.3333, 0.6667, 0.3675], ["Ga", 0.3333, 0.1667, 0.3675], ["Ga", 0.5, 0.5, 0.3675], ["Ga", 0.6667, 0.8333, 0.3675], ["Ga", 0.5, 0.0, 0.3675], ["Ga", 0.6667, 0.3333, 0.3675], ["Ga", 0.8333, 0.6667, 0.3675], ["Ga", 0.8333, 0.1667, 0.3675], ["N", 0.1667, 0.6667, 0.3542], ["N", 0.3333, 1.0, 0.3542], ["N", 0.1667, 0.1667, 0.3542], ["N", 0.3333, 0.5, 0.3542], ["N", 0.5, 0.8333, 0.3542], ["N", 0.5, 0.3333, 0.3542], ["N", 0.6667, 0.6667, 0.3542], ["N", 0.8333, 1.0, 0.3542], ["N", 0.6667, 0.1667, 0.3542], ["N", 0.8333, 0.5, 0.3542], ["N", 0.0, 0.8333, 0.3542], ["N", 1.0, 0.3333, 0.3542], ["H", 0.3333, 1.0, 0.333], ["H", 0.1667, 0.1667, 0.333], ["H", 0.3333, 0.5, 0.333], ["H", 0.5, 0.8333, 0.333], ["H", 0.6667, 0.6667, 0.333], ["H", 0.6667, 0.1667, 0.333], ["H", 0.8333, 0.5, 0.333], ["H", 0.0, 0.8333, 0.333], ["H", 1.0, 0.3333, 0.333], ["Ga", 0.0044, 0.5027, 0.0069], ["Ga", 0.1676, 0.8366, 0.9992], ["Ga", 0.0019, 0.9976, 0.0014], ["Ga", 0.1717, 0.3329, 0.0001], ["Ga", 0.335, 0.6722, 0.9996], ["Ga", 0.3375, 0.1684, 0.9977], ["Ga", 0.5012, 0.5034, 0.9994], ["Ga", 0.6724, 0.8351, 0.9983], ["Ga", 0.5066, 0.0027, 0.9986], ["Ga", 0.6694, 0.3344, 0.9999], ["Ga", 0.8385, 0.6695, 0.0006], ["Ga", 0.8392, 0.1662, 0.9993], ["N", 0.169, 0.6708, 0.0142], ["N", 0.3399, 0.0037, 0.0127], ["N", 0.1708, 0.1662, 0.0131], ["N", 0.3347, 0.5031, 0.0132], ["N", 0.5061, 0.8358, 0.0123], ["N", 0.5029, 0.3364, 0.0127], ["N", 0.6694, 0.6678, 0.0128], ["N", 0.8351, 0.0006, 0.0137], ["N", 0.6736, 0.1695, 0.0128], ["N", 0.8359, 0.5014, 0.0136], ["N", 0.0021, 0.833, 0.0146], ["N", 0.0043, 0.3345, 0.0134], ["Ga", 0.1689, 0.6695, 0.0547], ["Ga", 0.3348, 0.0013, 0.0531], ["Ga", 0.168, 0.1663, 0.0536], ["Ga", 0.3338, 0.5006, 0.0536], ["Ga", 0.5016, 0.8344, 0.0532], ["Ga", 0.4994, 0.3334, 0.0533], ["Ga", 0.6665, 0.6671, 0.0535], ["Ga", 0.8329, 0.9995, 0.0538], ["Ga", 0.6672, 0.1665, 0.0534], ["Ga", 0.8318, 0.5002, 0.0547], ["Ga", 0.0006, 0.8334, 0.0543], ["Ga", 0.0004, 0.3315, 0.0545], ["N", 0.0, 0.5, 0.0673], ["N", 0.1667, 0.8333, 0.0673], ["N", 0.0, 0.0, 0.0673], ["N", 0.1667, 0.3333, 0.0673], ["N", 0.3333, 0.6667, 0.0673], ["N", 0.3333, 0.1667, 0.0673], ["N", 0.5, 0.5, 0.0673], ["N", 0.6667, 0.8333, 0.0673], ["N", 0.5, 0.0, 0.0673], ["N", 0.6667, 0.3333, 0.0673], ["N", 0.8333, 0.6667, 0.0673], ["N", 0.8333, 0.1667, 0.0673], ["Ga", 0.0, 0.5, 0.108], ["Ga", 0.1667, 0.8333, 0.108], ["Ga", 0.0, 0.0, 0.108], ["Ga", 0.1667, 0.3333, 0.108], ["Ga", 0.3333, 0.6667, 0.108], ["Ga", 0.3333, 0.1667, 0.108], ["Ga", 0.5, 0.5, 0.108], ["Ga", 0.6667, 0.8333, 0.108], ["Ga", 0.5, 0.0, 0.108], ["Ga", 0.6667, 0.3333, 0.108], ["Ga", 0.8333, 0.6667, 0.108], ["Ga", 0.8333, 0.1667, 0.108], ["N", 0.1667, 0.6667, 0.1213], ["N", 0.3333, 1.0, 0.1213], ["N", 0.1667, 0.1667, 0.1213], ["N", 0.3333, 0.5, 0.1213], ["N", 0.5, 0.8333, 0.1213], ["N", 0.5, 0.3333, 0.1213], ["N", 0.6667, 0.6667, 0.1213], ["N", 0.8333, 1.0, 0.1213], ["N", 0.6667, 0.1667, 0.1213], ["N", 0.8333, 0.5, 0.1213], ["N", 0.0, 0.8333, 0.1213], ["N", 1.0, 0.3333, 0.1213], ["Ga", 0.1667, 0.6667, 0.1621], ["Ga", 0.3333, 1.0, 0.1621], ["Ga", 0.1667, 0.1667, 0.1621], ["Ga", 0.3333, 0.5, 0.1621], ["Ga", 0.5, 0.8333, 0.1621], ["Ga", 0.5, 0.3333, 0.1621], ["Ga", 0.6667, 0.6667, 0.1621], ["Ga", 0.8333, 1.0, 0.1621], ["Ga", 0.6667, 0.1667, 0.1621], ["Ga", 0.8333, 0.5, 0.1621], ["Ga", 0.0, 0.8333, 0.1621], ["Ga", 1.0, 0.3333, 0.1621], ["N", 0.0, 0.5, 0.1754], ["N", 0.1667, 0.8333, 0.1754], ["N", 0.0, 0.0, 0.1754], ["N", 0.1667, 0.3333, 0.1754], ["N", 0.3333, 0.6667, 0.1754], ["N", 0.3333, 0.1667, 0.1754], ["N", 0.5, 0.5, 0.1754], ["N", 0.6667, 0.8333, 0.1754], ["N", 0.5, 0.0, 0.1754], ["N", 0.6667, 0.3333, 0.1754], ["N", 0.8333, 0.6667, 0.1754], ["N", 0.8333, 0.1667, 0.1754], ["Ga", 0.0, 0.5, 0.2161], ["Ga", 0.1667, 0.8333, 0.2161], ["Ga", 0.0, 0.0, 0.2161], ["Ga", 0.1667, 0.3333, 0.2161], ["Ga", 0.3333, 0.6667, 0.2161], ["Ga", 0.3333, 0.1667, 0.2161], ["Ga", 0.5, 0.5, 0.2161], ["Ga", 0.6667, 0.8333, 0.2161], ["Ga", 0.5, 0.0, 0.2161], ["Ga", 0.6667, 0.3333, 0.2161], ["Ga", 0.8333, 0.6667, 0.2161], ["Ga", 0.8333, 0.1667, 0.2161], ["N", 0.1667, 0.6667, 0.2294], ["N", 0.3333, 1.0, 0.2294], ["N", 0.1667, 0.1667, 0.2294], ["N", 0.3333, 0.5, 0.2294], ["N", 0.5, 0.8333, 0.2294], ["N", 0.5, 0.3333, 0.2294], ["N", 0.6667, 0.6667, 0.2294], ["N", 0.8333, 1.0, 0.2294], ["N", 0.6667, 0.1667, 0.2294], ["N", 0.8333, 0.5, 0.2294], ["N", 0.0, 0.8333, 0.2294], ["N", 1.0, 0.3333, 0.2294], ["H", 0.3333, 1.0, 0.2506], ["H", 0.1667, 0.1667, 0.2506], ["H", 0.3333, 0.5, 0.2506], ["H", 0.5, 0.8333, 0.2506], ["H", 0.6667, 0.6667, 0.2506], ["H", 0.6667, 0.1667, 0.2506], ["H", 0.8333, 0.5, 0.2506], ["H", 0.0, 0.8333, 0.2506], ["H", 1.0, 0.3333, 0.2506], ["O", 0.5656, 0.863, 0.8727], ["O", 0.8121, 0.2523, 0.7973], ["O", 0.3518, 0.7345, 0.6804], ["Y", 0.1986, 0.6545, 0.7126], ["Ta", 0.1806, 0.6458, 0.8], ["Y", 0.0182, 0.1513, 0.9367], ["O", 0.7482, 0.9049, 0.7624], ["O", 0.8865, 0.1754, 0.7397], ["Y", 0.6662, 0.0963, 0.762], ["O", 0.1473, 0.8401, 0.6239], ["O", 0.5768, 0.1085, 0.85], ["O", 0.4164, 0.5001, 0.8433], ["Y", 0.9833, 0.2021, 0.6951], ["Ta", 0.9601, 0.2364, 0.8202], ["O", 0.2978, 0.7281, 0.8304], ["O", 0.6039, 0.3944, 0.8395], ["O", 0.6609, 0.3351, 0.6209], ["Y", 0.4107, 0.9734, 0.8164], ["O", 0.2634, 0.6199, 0.7659], ["O", 0.7264, 0.6948, 0.9117], ["O", 0.4827, 0.4165, 0.8939], ["O", 0.3664, 0.5927, 0.896], ["O", 0.9635, 0.1139, 0.7931], ["O", 0.0045, 0.8939, 0.7614], ["Y", 0.1299, 0.9592, 0.8796], ["O", 0.6595, 0.7607, 0.6733], ["O", 0.8044, 0.1367, 0.898], ["Ta", 0.8374, 0.8108, 0.941], ["Ta", 0.942, 0.0281, 0.7513], ["Y", 0.5113, 0.3405, 0.6493], ["O", 0.4707, 0.4778, 0.6217], ["O", 0.9797, 0.8649, 0.6641], ["O", 0.6606, 0.2651, 0.7353], ["Y", 0.3159, 0.5169, 0.9406], ["O", 0.1018, 0.342, 0.9071], ["O", 0.1694, 0.324, 0.962], ["Y", 0.7044, 0.1918, 0.9374], ["Y", 0.3302, 0.8521, 0.6451], ["Y", 0.9283, 0.6278, 0.6458], ["O", 0.1532, 0.1666, 0.6739], ["O", 0.6809, 0.3429, 0.9618], ["O", 0.9849, 0.9819, 0.9637], ["Y", 0.3369, 0.986, 0.9392], ["Y", 0.5009, 0.7416, 0.757], ["Ta", 0.1553, 0.0311, 0.649], ["O", 0.2549, 0.9723, 0.6742], ["O", 0.5283, 0.1793, 0.9108], ["O", 0.8536, 0.2749, 0.681], ["O", 0.0921, 0.5475, 0.8736], ["O", 0.029, 0.6413, 0.6887], ["O", 0.3155, 0.1543, 0.6251], ["O", 0.1709, 0.8484, 0.9625], ["O", 0.8316, 0.6455, 0.7257], ["Y", 0.7084, 0.1955, 0.6438], ["Y", 0.8062, 0.8803, 0.6395], ["O", 0.5257, 0.0198, 0.9604], ["O", 0.7282, 0.4933, 0.6745], ["Y", 0.3013, 0.7302, 0.8776], ["O", 0.8225, 0.7034, 0.6195], ["O", 0.2509, 0.1688, 0.8893], ["O", 0.4207, 0.3607, 0.7939], ["O", 0.3188, 0.6756, 0.6219], ["Y", 0.5829, 0.6421, 0.8792], ["Y", 0.3113, 0.3422, 0.7137], ["O", 0.4875, 0.522, 0.7352], ["Y", 0.4629, 0.2172, 0.8709], ["Y", 0.6462, 0.6057, 0.7001], ["Y", 0.4419, 0.0541, 0.708], ["Y", 0.4597, 0.6368, 0.6484], ["O", 0.5593, 0.6558, 0.7915], ["O", 0.2174, 0.8266, 0.7881], ["O", 0.3687, 0.1857, 0.7301], ["O", 0.4619, 0.1164, 0.7802], ["Y", 0.8265, 0.4246, 0.7068], ["Y", 0.242, 0.0141, 0.7618], ["O", 0.6956, 0.692, 0.8377], ["O", 0.516, 0.9312, 0.7347], ["O", 0.2928, 0.0271, 0.8456], ["O", 0.7146, 0.5, 0.7873], ["Y", 0.2682, 0.367, 0.8762], ["O", 0.0256, 0.0197, 0.6202], ["O", 0.7023, 0.8347, 0.9598], ["O", 0.6129, 0.7889, 0.6186], ["O", 0.2518, 0.875, 0.8976], ["O", 0.0788, 0.2576, 0.8496], ["O", 0.2153, 0.8705, 0.7282], ["O", 0.445, 0.4548, 0.6788], ["O", 0.8222, 0.1053, 0.6237], ["Y", 0.0238, 0.8323, 0.7058], ["O", 0.1482, 0.4103, 0.7137], ["O", 0.5472, 0.18, 0.6733], ["O", 0.484, 0.5009, 0.961], ["O", 0.9323, 0.9848, 0.7133], ["O", 0.511, 0.0094, 0.6232], ["Ta", 0.6921, 0.0507, 0.8665], ["O", 0.8506, 0.6788, 0.9623], ["Y", 0.537, 0.3345, 0.7605], ["Y", 0.7143, 0.8586, 0.8088], ["Ta", 0.9677, 0.3707, 0.8868], ["O", 0.862, 0.2988, 0.8513], ["O", 0.5585, 0.914, 0.7954], ["Y", 0.7895, 0.4099, 0.821], ["O", 0.3148, 0.6712, 0.9623], ["O", 0.8053, 0.0413, 0.8386], ["O", 0.0929, 0.4226, 0.804], ["O", 0.9685, 0.4907, 0.6228], ["O", 0.8615, 0.1722, 0.961], ["O", 0.9869, 0.5156, 0.745], ["O", 0.132, 0.1912, 0.748], ["Ta", 0.5424, 0.5078, 0.8166], ["Y", 0.5262, 0.3599, 0.9369], ["O", 0.9908, 0.5962, 0.8068], ["Y", 0.9119, 0.6484, 0.7665], ["Y", 0.0639, 0.3702, 0.7576], ["O", 0.3569, 0.1787, 0.9592], ["O", 0.9696, 0.9457, 0.9115], ["O", 0.86, 0.3955, 0.9111]]}, "definitions": "The barrier for holes is the channel's valence edge less the insulator's, and that for electrons is the insulator's conduction edge less the channel's. By our own rule, the glass's valence edge passes over one filled level for every 20 anions, which in oxides usually puts it 0.2 to 0.7 eV under the highest, and with nitrogen can put it further. Its conduction edge passes over up to as many empty levels that are spread over fewer than ten atoms.", "run_times": ["r²SCAN and HSE06 on the channel's crystal (4 atoms): 11 s on 16 vCPUs (Intel Xeon).", "melt, quench and vibrations of the glass with PET-MAD, 6 runs (97 atoms): 1,615 to 3,636 s each on 4 vCPUs (AMD EPYC).", "r²SCAN relaxation of the glass in the DFT code, 6 runs (97 atoms): 122 to 611 s each on 16 vCPUs (AMD EPYC, Intel Xeon).", "levels of the glass in the DFT code, once with HSE06 and twice with dielectric-dependent PBE0, 6 runs (97 atoms): 213 to 469 s each on 16 vCPUs (AMD EPYC, Intel Xeon).", "melt and quench of the insulator on the channel with PET-MAD, 10 runs (285 atoms): 750 to 3,340 s each on 16 vCPUs (AMD EPYC, Intel Xeon).", "r²SCAN relaxation of the stack in the DFT code, 10 runs (375 atoms): 489 to 903 s each on 16 vCPUs (AMD EPYC, Intel Xeon)."]}